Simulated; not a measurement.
{"formula": "MnCu5Al2", "space_group": "P4/mmm", "property": "relaxed structure and formation energy", "method": {"name": "r²SCAN", "program": "dft", "known_error": "On magnetic metals in our tests, it missed measured formation enthalpies by 0.08 eV per atom and volumes by 2% on average. Its competing phases and elements may have used any of our builds. Put on one zero, their energies agreed within 0.13 meV per atom in nine of ten, but about one magnetic run in fifty ended in another state."}, "notes": ["A learned potential took the relaxation's first steps, and DFT finished it. No distortion of lower symmetry was looked for, except any that an order of spins or orbitals brings, so the crystal may be unstable against one.", "The hull is built from a list of measured and predicted phases of these elements, in the same method. Most of those were relaxed by a learned potential and then loosely by DFT, which in a few left the potential's cell as it was.", "In our tests the cohesive energies of 22 transition metals missed by 0.4 eV per atom on average, and a compound carries its elements' errors in proportion.", "The states at the Fermi level are averaged over about 0.1 eV.", "A label such as Cu1 counts that element's sites, in the structure's order.", "The formation energy is relative to antiferromagnetic δ-Mn (lower in r²SCAN than its usual form), fcc Cu and fcc Al.", "Our list of phases has no other structure of this formula, so none was compared.", "r²SCAN can give a metal moments that are too large, or that the real one lacks, and can choose the wrong order."], "caution": "Some of these results are doubtful; see the notes after them.", "structure": {"cell": {"a": 4.161, "c": 5.784}, "sites": [["Mn", "1a", 0, 0, 0], ["Cu", "1d", 0.5, 0.5, 0.5], ["Cu", "4i", 0, 0.5, 0.2555], ["Al", "1b", 0, 0, 0.5], ["Al", "1c", 0.5, 0.5, 0]], "relaxed_in": "r²SCAN", "before_relaxation": {"source": "a calculated one from the Open Quantum Materials Database", "space_group": "P4/mmm", "cell": {"a": 4.131, "c": 5.879}, "sites": [["Mn", "1a", 0, 0, 0], ["Cu", "1d", 0.5, 0.5, 0.5], ["Cu", "4i", 0, 0.5, 0.252], ["Al", "1b", 0, 0, 0.5], ["Al", "1c", 0.5, 0.5, 0]]}}, "values": {"formation_energy_eV_per_atom": -0.191, "energy_above_hull_meV_per_atom": 24, "cohesive_energy_eV_per_atom": 3.93, "band_gap_eV": 0.0, "states_at_fermi_level_per_eV_per_atom": 0.26, "unenhanced_sommerfeld_coefficient_mJ_per_K2_per_mol_of_atoms": 0.61, "density_g_per_cm3": 7.07, "volume_Å3_per_atom": 12.52, "magnetic_order": "antiferromagnetic", "kind_of_order_is_decided_in_this_method": true, "net_moment_μB_per_formula_unit": 0.0, "dimensions_of_bonding": 3, "is_polar": false, "nearest_neighbours_Å": {"Cu–Al": 2.52, "Cu–Cu": 2.52, "Mn–Cu": 2.55}, "neighbours": {"Mn": "8 Cu at 2.55 Å and 6 Al (2 at 2.89 and 4 at 2.94 Å)", "Cu1": "8 Cu at 2.52 Å and 6 Al (2 at 2.89 and 4 at 2.94 Å)", "Cu2": "8 Cu (2 at 2.52 and 6 at 2.83 to 2.96 Å), 4 Al (2 at 2.52 and 2 at 2.55 Å) and 2 Mn at 2.55 Å", "Al1": "12 Cu (8 at 2.52 and 4 at 2.94 Å) and 2 Mn at 2.89 Å", "Al2": "10 Cu (8 at 2.55 and 2 at 2.89 Å) and 4 Mn at 2.94 Å"}, "lowest_mixture_of_other_formulas": [{"formula": "Cu9Al4", "space_group": "P-43m", "share_of_atoms": 0.542, "formation_energy_eV_per_atom": -0.23, "structure_is_from": "the Materials Project"}, {"formula": "Mn2Cu3Al", "space_group": "R-3m", "share_of_atoms": 0.375, "formation_energy_eV_per_atom": -0.197, "structure_is_from": "the Materials Project"}, {"formula": "Cu3Al", "space_group": "Pmmn", "share_of_atoms": 0.083, "formation_energy_eV_per_atom": -0.199, "structure_is_from": "the Materials Project"}], "energy_above_that_mixture_meV_per_atom": 24}, "notes_on_the_results": {"notes": ["Against the structure on which the magnetic orders were first compared, the lowest one's relaxation strains the crystal by up to 1.2%."]}, "run_times": {"relaxation_and_ground_state": ["The learned potential PET-OMat, first guess at the structure, which DFT may not use (8 atoms): 9 s on 4 vCPUs (AMD EPYC).", "r²SCAN single point, 11 runs (spin-polarised): from 9 s (8 atoms, 96 k-points) to 25 s (16 atoms, 150 k-points, light settings) on 4 vCPUs (AMD EPYC), summing to 2.9 min.", "r²SCAN single point, 3 runs (spin-polarised): from 8 s (16 atoms, 180 k-points, light settings) to 29 s (32 atoms, 96 k-points, light settings) on 16 vCPUs (AMD EPYC), summing to 54 s.", "r²SCAN relaxation, 4 runs (spin-polarised): from 11 s (8 atoms, 392 k-points, 6 steps) to 35 s (16 atoms, 432 k-points, 6 steps) on 16 vCPUs (AMD EPYC), summing to 89 s.", "r²SCAN single point with band energies (16 atoms, 432 k-points, bands at 121 k-points, spin-polarised): 33 s on 16 vCPUs (AMD EPYC).", "Together these used 59 vCPU-minutes."]}}